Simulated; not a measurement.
{"formula": "CaSi(PO4)2", "space_group": "C2/m", "property": "lattice thermal conductivity", "of": {"temperature_K": 300}, "method": {"name": "harmonic phonons by finite displacements in r²SCAN", "program": "Our DFT code for the forces and phonopy 4.13 for the interpolation, with our own scripts for the force constants and sums", "known_error": "In our tests of r²SCAN, 11 of 136 crystals with a measured structure had an imaginary mode, and in 7 crystals whose lowest mode was at 20i to 73i cm⁻¹, VASP's lay within 9 cm⁻¹ of it."}, "notes": ["Wavevectors q are in the reciprocal axes of the conventional cell.", "The remaining notes are on the crystal's structure and ground state.", "The gap in r²SCAN is typically 20 to 30% too narrow, by our tests."], "caution": "Some of these results are doubtful; see the notes after them.", "structure": {"cell": {"a": 7.652, "b": 4.995, "c": 6.903, "beta": 93.08}, "sites": [["Ca", "2a", 0, 0, 0], ["Si", "2c", 0, 0, 0.5], ["P", "4i", 0.3628, 0, 0.7119], ["O", "4i", 0.2223, 0, 0.5475], ["O", "4i", 0.3015, 0, 0.9148], ["O", "8j", 0.0217, 0.2465, 0.313]], "relaxed_in": "r²SCAN", "starting_structure": "a calculated one from the Open Quantum Materials Database"}, "values": {"conductivity_W_per_m_K": null}, "ground_state": {"method": "r²SCAN", "program": "our DFT code", "energy_above_hull_meV_per_atom": 17, "magnetic_order": "none"}, "notes_on_the_results": {"notes": ["No conductivity was calculated, since the Boltzmann equation needs every phonon to be real.", "There are imaginary modes at 2 of the 6 wavevectors that were calculated. The lowest calculated mode is 75i cm⁻¹ at q = (1, 0, 1/2). It has 59% of its kinetic energy on Ca and 39% on O, and moves the atoms mostly along b. Ca moves furthest. So the crystal would distort at 0 K, unless zero-point motion prevents it. Heat can make such a structure stable, which harmonic phonons can't show."]}, "run_times": {"this_property": ["Our DFT code, r²SCAN single point, 27 runs (12 atoms, 128 k-points): 10 to 18 s each on 4 vCPUs (AMD EPYC), summing to 7.0 min.", "Our DFT code, r²SCAN single point, 74 runs (24 atoms, 64 k-points): 6 to 13 s each on 16 vCPUs (AMD EPYC), summing to 12 min.", "Our DFT code, r²SCAN DFPT permittivity and Born charges with their ground state (12 atoms, 75 k-points, further k-points of its own for the field's response): 11 s on 16 vCPUs (AMD EPYC).", "phonopy, phonon spectrum and thermal properties from given force constants (12 atoms): 3 s on 4 vCPUs (AMD EPYC).", "phonopy, phonon density of states from given force constants (12 atoms): 2 s on 4 vCPUs (AMD EPYC).", "Together these used 3.8 vCPU-hours."]}}